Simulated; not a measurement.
{"formula": "CsGdZnTe3", "space_group": "Cmcm", "property": "relaxed structure and ground state", "method": {"name": "vdW-DF-cx", "program": "VASP 6.6.1", "in_general": "The crystal is relaxed with density functional theory in VASP, a plane-wave PAW code, using vdW-DF-cx, a nonlocal van der Waals functional, with spin. DFT starts from a learned potential's guess (PET-MAD or PET-OMat) where that lies near the starting structure, and from the starting structure too where the guess goes far. A few collinear magnetic orders are tried wherever a moment survives, and the relaxation keeps the starting symmetry unless such an order lowers it. All this is at 0 K, for perfectly ordered crystals, without zero-point energy, spin–orbit coupling or a Hubbard U. VASP gives the energies, forces and stresses, and our own optimiser moves the atoms and the cell, with the stress corrected for the finite cutoff.", "caveats": ["Spin–orbit coupling, which is left out, may narrow this gap. In our tests on 257 tellurides, pooled over methods from PBE and r²SCAN to hybrids and G₀W₀, it took 0.2 eV off the gap in the median, and up to 0.6."]}, "structure": {"cell": {"a": 4.381, "b": 16.63, "c": 11.621}, "sites": [["Cs", "4c", 0, 0.255, 0.25], ["Gd", "4a", 0, 0, 0], ["Zn", "4c", 0, 0.5399, 0.25], ["Te", "4c", 0, 0.94, 0.25], ["Te", "8f", 0, 0.375, 0.5575]], "relaxed_in": "vdW-DF-cx", "starting_structure": "a measured one from the Crystallography Open Database", "before_relaxation": {"space_group": "Cmcm", "cell": {"a": 4.416, "b": 16.715, "c": 11.699}, "sites": [["Cs", "4c", 0, 0.2562, 0.25], ["Gd", "4a", 0, 0, 0], ["Zn", "4c", 0, 0.54, 0.25], ["Te", "4c", 0, 0.9411, 0.25], ["Te", "8f", 0, 0.3762, 0.5584]]}}, "values": {"volume_Å3_per_atom": 35.28, "density_g_per_cm3": 5.79, "formation_energy_eV_per_atom": -1.115, "band_gap_eV": 0.93, "least_direct_gap_eV": 0.94, "magnetic_order": "antiferromagnetic", "net_spin_moment_μB_per_formula_unit": 0.0, "largest_atomic_spin_moment_μB": 6.9}, "measured": ["Measured at 153 K: a = 4.416 Å, b = 16.715 Å and c = 11.699 Å (Yao et al., Inorganic Chemistry, 2004; COD 4312032). The relaxed volume is 2.0% smaller. In the measured cell, the relaxed fractional coordinates put every atom within 0.03 Å of its measured place."], "notes_on_the_results": {"notes": ["Relaxed CsGdZnTe₃: space group Cmcm, 12 atoms in the primitive cell, 35.28 Å³ per atom, 5.79 g/cm³", "Neighbours: Cs has 8 Te (2 at 3.78, 4 at 3.80 and 2 at 4.09 Å). Gd has 6 Te (2 at 3.07 and 4 at 3.09 Å) [GdTe₆ octahedron]. Zn has 4 Te (2 at 2.65 and 2 at 2.75 Å) [ZnTe₄ tetrahedron, angles 106 to 115°]. Te1 has 2 Zn at 2.75 Å (106° apart), 2 Gd at 3.07 Å and 2 Cs at 3.78 Å. Te2 has 1 Zn at 2.65 Å, 2 Gd at 3.09 Å and 3 Cs (2 at 3.80 and 1 at 4.09 Å). The shortest Gd–Zn distance is 3.70 Å.", "Formation energy: −1.115 eV per atom, from bcc Cs (space group Im-3m), hcp Gd (space group P6_3/mmc, antiferromagnetic in vdW-DF-cx, unlike the real metal), hcp Zn (space group P6_3/mmc) and trigonal Te (space group P3_121).", "Magnetism: antiferromagnetic, with no net moment. Spins are opposed in all of the Gd–Gd pairs at 4.38 Å and in all at 5.81 Å. The spins form alternating (112) layers, 3.4 Å apart. The pairs that Te bridges at over 140° are Gd–Te–Gd at 5.81 Å (142°), all opposed. The moments within atomic spheres, whose radii are about 0.4 of each atom's shortest bond and so grow with it, are Gd ±6.90 μB.", "This is the lowest state found from nine collinear starts. On the structure relaxed from parallel spins, rougher runs with fewer k-points give the states these energies in meV per Gd, by the share of Gd–Gd pairs that are opposed: this order (all at 4.39 Å, all at 5.81 Å and half at 8.60 Å), −6.8; all at 4.39 Å, half at 5.81 Å and half at 8.60 Å, −5.3; all at 4.39 Å, none at 5.81 Å and half at 8.60 Å, −4.5; none at 4.39 Å, all at 5.81 Å and all at 8.60 Å, −2.7; parallel, 0. With each relaxed and with the full k-points, this state lies 5.4 meV per Gd below parallel spins. The list leaves out further states, from −2.6 up.", "Band gap (vdW-DF-cx): 0.93 eV, indirect. The least direct gap is 0.94 eV. That is in the zone of the magnetic cell, which is twice as large as the crystal's primitive cell and folds its bands. Spin–orbit coupling, which is left out, may narrow this gap. In our tests on 257 tellurides, pooled over methods from PBE and r²SCAN to hybrids and G₀W₀, it took 0.2 eV off the gap in the median, and up to 0.6."]}, "run_times": {"this_calculation": ["VASP, vdW-DF-cx single point, 7 runs (12 atoms, spin-polarised): from 2.0 min (12 k-points, light settings) to 10 min (24 k-points, light settings) on 16 vCPUs, summing to 34 min.", "VASP, vdW-DF-cx single point, 7 runs (24 atoms, spin-polarised, light settings): from 4.0 min (12 k-points) to 10 min (24 k-points) on 32 vCPUs, summing to 45 min.", "The learned potential PET-OMat, finite-difference Hessian to precondition DFT's relaxation, 4 runs: from 8 s (12 atoms) to 11 s (24 atoms) on 4 vCPUs, summing to 38 s.", "VASP, vdW-DF-cx relaxation, 3 runs (12 atoms, spin-polarised): from 8.3 min (24 k-points, 4 steps) to 31 min (80 k-points, 3 steps) on 16 vCPUs, summing to 66 min.", "VASP, vdW-DF-cx relaxation (24 atoms, 40 k-points, spin-polarised, 8 steps): 1.7 h on 32 vCPUs (Intel Xeon).", "VASP, vdW-DF-cx single point with band energies (24 atoms, 40 k-points, bands at 122 k-points, spin-polarised): 64 min on 32 vCPUs (Intel Xeon).", "Together these used 138 vCPU-hours."]}}